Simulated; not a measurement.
{"formula": "Ca2Co3O8", "space_group": "P-1", "property": "refractive index and optical absorption", "method": {"name": "r²SCAN+U by independent particles, moved to HSE06's gap, without excitons, local fields, phonons or spin–orbit coupling", "program": "dft", "known_error": "We have no test on magnets, and in our tests on 54 other crystals with direct gaps over 1.2 eV, it missed the refractive index measured below the gap by 3% on average."}, "notes": ["In a magnet one shift for all transitions is crude, and those within an ion's own shell, which colour many such crystals, are missing.", "The onsets share the error of HSE06's gap. In our tests on 44 magnetic insulators of 3d metals, HSE06 missed the measured gap, mostly an edge of absorption, by 0.7 eV on average, and was usually too wide.", "Coordinates of k are in the reciprocal axes of the conventional cell.", "The remaining notes are on the crystal's structure and ground state.", "In our tests on oxides, the gap in r²SCAN with a U missed measured ones by 0.5 eV on average, and was about as often too wide as too narrow.", "r²SCAN+U can choose the wrong magnetic order, or give one to a crystal that really has none.", "With a U, an order of the d orbitals can distort a crystal far more than it really does."], "caution": "The crystal's structure or ground state is in some doubt; see the notes after the results.", "values": {"refractive_index_at_long_wavelengths": 2.45, "electronic_permittivity": 6.02, "refractive_index_at_589_nm": 2.68, "refractive_index_at_589_nm_by_polarisation": {"at 24° from c": 2.44, "at 15° from a": 2.71, "at 24° from b": 2.88}, "birefringence_at_long_wavelengths": 0.33, "birefringence_at_589_nm": 0.448, "abbe_number": null, "onset_of_direct_absorption_at_1_per_μm_eV": 2.74, "onset_above_band_gap_eV": 0.13, "onset_of_direct_absorption_at_10_per_μm_eV": 2.91, "direct_absorption_at_589_nm_per_μm": 0, "efficiency_of_an_ideal_solar_cell_0.5_μm_thick_by_direct_absorption_percent": 7.5}, "structure": {"cell": {"a": 4.899, "b": 5.729, "c": 6.114, "alpha": 116.89, "beta": 107.35, "gamma": 90.07}, "sites": [["Ca", "2i", 0.1725, 0.7216, 0.4505], ["Co", "1a", 0, 0, 0], ["Co", "2i", 0.4951, 0.2559, 0.0006], ["O", "2i", 0.1059, 0.6824, 0.8093], ["O", "2i", 0.1153, 0.1237, 0.8021], ["O", "2i", 0.4036, 0.0887, 0.1924], ["O", "2i", 0.4644, 0.5895, 0.2052]], "relaxed_in": "r²SCAN+U (U = 2.3 eV on Co)", "starting_structure": "a calculated one from the Materials Project"}, "ground_state": {"method": "r²SCAN+U", "program": "dft", "energy_above_hull_meV_per_atom": 40, "magnetic_order": "ferrimagnetic", "kind_of_order_is_decided_in_this_method": false}, "notes_on_the_results": {"notes": ["Every transition is moved up by 1.12 eV, which makes the least direct gap 2.74 eV, as in HSE06. The band gap in HSE06 is 2.61 eV, and without phonons nothing is absorbed between the two.", "The transition across r²SCAN+U's least direct gap, at the zone-boundary point k = (0.5, 0, −0.5), is weak: its Kane energy 2|p|²/m is 0.10 eV, as a mean over polarisations. The first transition at that point whose mean Kane energy is 1 eV or more lies 2.58 eV higher.", "Some polarisation reaches 1 per μm at 2.74 eV, and at 2.88 eV all of them do, a spread of 0.13 eV. The first polarisation lies at 55° from b and the last at 31° from c, 80° apart.", "Up to 10 eV, the mean ε₂, smoothed, has peaks of 8.7 at 4.9 eV and 3.1 at 7.9 eV.", "The mean index rises by 0.2688 from 656 to 486 nm, for an Abbe number of 6.3, which doesn't count, since the crystal absorbs at or near those wavelengths.", "Sunlight (AM1.5G) offers 4.9 mA/cm² above the band gap of 2.61 eV, of which a film 500 nm thick on a mirror, with no reflection at its front, absorbs 3.5 by direct transitions. With only the radiative loss of a perfect absorber with that gap, a film's efficiency would be 7.5%.", "The remaining notes are on the crystal's structure and ground state.", "The crystal's relaxation began in space group C2/m with 13 atoms in the primitive cell, and didn't keep that symmetry.", "Learned potentials relaxed some other structures of this formula and put them higher, and DFT didn't calculate them, so one may still be lower.", "The magnetic order is undecided, since the lowest states are too close to rank with confidence."]}, "run_times": {"this_property": ["HSE06 single point with band energies (13 atoms, 60 k-points, bands at 7 k-points, spin-polarised): 2.5 min on 16 vCPUs (AMD EPYC).", "r²SCAN+U single point with independent-particle optics, 2 runs (13 atoms, 288 k-points, spin-polarised): 2.0 min (1 k-point for the optics, 43 empty bands) and 6.5 min (60 empty bands) on 16 vCPUs (AMD EPYC).", "Together these used 2.9 vCPU-hours."]}}